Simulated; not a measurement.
{"material": "amorphous SiO₂/largely crystalline HfO₂ with an oxide layer of 50% Ga and 50% V", "family": "dipole layers between amorphous silica and largely crystalline hafnia", "design": {"dopant": "V", "codopant": "Ga", "share": 50}, "added_cations_1e14_per_cm2": {"Ga": 3.63, "V": 3.63}, "method": "Learned potentials made this structure. NEP89 quenched the two films, and PET-MAD relaxed them, and then, with every mass set to 25 u, melted the middle of the stack at 5000 K, held it at 3200 K for 4.5 ps, cooled it to 1400 K in 9 ps and then to 100 K, and relaxed it. r²SCAN at 500 eV (PAW, Γ point, dipole correction) then relaxed it for up to 12 steps, towards 0.12 eV/Å. Atoms tagged 0 stayed where the potentials put them, and those tagged 2 moved as one body. The undoped stacks' and crystalline oxides' values were calculated beforehand in the DFT code, with the same PAW files. A threshold shift is the vacuum step of a blank, which is the same stack with a layer of HfO₂, less this stack's.", "check_against_measurements": "This method missed its check: for six elements, differences between mean shifts were 0.32 V off, where 0.25 was allowed and predicting no change gives 0.44. That supports a large change's direction, and not its size. The other quantities are unchecked. No measured shift was compared for Ga. No measured shift was compared for V.", "limits": "There is no silicon channel, gate metal or fixed charge, and the layer was put at the interface by hand. The potentials have no explicit long-range electrostatics. PET-MAD's energies favour large dipoles more than r²SCAN's do, so it probably exaggerates differences between layers. The slab's free faces can set its gap. The melt's height is fixed by an assumed volume for each oxide, which the added thickness mostly repeats.", "note": "This is one small glass. Its step scatters from glass to glass by 0.6 to 1.2 V, depending on the layer, so only the mean of many is a prediction. A state's shares are as the DFT code divides it among the atoms, and another division would give other shares.", "zero_of_the_shifts": "The blank only adds HfO₂ to HfO₂, which should shift nothing, yet its vacuum step lies 0.26 ± 0.05 V from that of the stack with no layer, for an unknown cause. So the zero of these shifts is unsure by about that much, and those from the blank were mostly more negative than the measured ones. This layer's mean shift is negative from the blank and positive from the stack with no layer, so the calculation doesn't show which way it moves a threshold.", "threshold_shift_of_all_cells_V": {"mean": -0.063, "standard_error": 0.073, "cells": 124, "mean_from_the_stack_with_no_layer": 0.216}, "r2SCAN": {"vacuum_step_hafnia_less_silica_eV": -1.508, "slab_gap_eV": 2.427, "highest_filled_state_shares": {"O": 0.95, "Si": 0.0, "Hf": 0.04, "V": 0.0, "Ga": 0.0}, "lowest_empty_state_shares": {"O": 0.28, "Si": 0.0, "Hf": 0.01, "V": 0.68, "Ga": 0.03}, "threshold_shift_V": -0.167, "largest_force_left_eV_per_angstrom": 0.064, "dopants": {"Ga": {"effective_coordination_number": 3.97, "oxygen_bond_angstrom": 1.863, "share_of_its_oxygens_on_Si": 0.35, "share_of_its_oxygens_on_Hf": 0.41}, "V": {"effective_coordination_number": 3.67, "oxygen_bond_angstrom": 1.707, "share_of_its_oxygens_on_Si": 0.0, "share_of_its_oxygens_on_Hf": 0.67}}, "Si_O_Si_bridges": 45, "oxygens_on_one_Si": 6, "O_O_bonds": 0}, "structure_from_the_learned_potentials": {"cell_angstrom": [10.5, 10.5, 30.0], "elements": "O O O Si O O O Si Si Si O O O O Si O O O O O O O O O O Si Si O O O Si Si O Si O O Si O O O Si Si Si O Si O O Si O O O O O O O O Si O Si O O Si Si O Si O Si Si O Si O O O Hf O O Hf O O Hf O O O Hf O O Hf Hf Hf O O Hf Hf O O O Hf Hf O O O O O O O Hf O Hf Hf Hf O O O O O O O Hf O O Hf O O Hf O Hf O O O Hf Hf O Hf O O O O O O O O Hf Hf O O V O O O Ga O O O V Ga O O V O Ga V O O O O O Ga O", "tags": "100111011010110110000010100110101110001000001010011100100010110000110111221221111112122221112211212222122111121212221111221121111111212112222121111111111111111111111111", "positions_angstrom": [[8.002, 8.298, 15.719], [8.244, 7.063, 5.475], [1.873, 1.411, 7.294], [3.276, 3.986, 12.376], [0.383, 5.714, 12.616], [2.149, 6.138, 10.474], [1.326, 9.439, 7.563], [7.045, 5.829, 11.343], [9.763, 2.638, 9.912], [7.905, 9.722, 8.77], [8.08, 1.484, 14.549], [9.821, 8.393, 6.753], [8.242, 6.205, 12.316], [2.033, 2.949, 12.534], [4.308, 3.884, 6.683], [2.117, 0.238, 12.177], [5.968, 2.791, 9.786], [9.495, 9.501, 9.1], [7.973, 9.884, 5.56], [5.726, 4.216, 5.96], [7.394, 2.097, 5.827], [3.8, 10.243, 7.788], [0.242, 1.343, 13.561], [7.485, 3.846, 7.877], [7.388, 5.809, 9.729], [7.238, 3.66, 6.264], [0.405, 1.994, 7.043], [0.365, 1.974, 10.904], [6.731, 4.23, 11.718], [1.698, 5.361, 8.03], [5.466, 8.172, 12.597], [2.68, 9.256, 8.411], [3.846, 3.932, 10.869], [2.611, 9.283, 11.609], [8.285, 2.156, 10.381], [7.784, 0.582, 7.89], [1.443, 4.853, 6.5], [3.001, 4.612, 5.989], [6.492, 1.522, 12.082], [8.394, 4.509, 5.485], [8.338, 4.94, 8.734], [3.43, 1.327, 7.684], [1.965, 6.646, 8.969], [0.536, 7.417, 9.026], [7.31, 10.494, 11.732], [4.382, 4.26, 8.287], [9.482, 4.244, 9.718], [0.031, 8.687, 8.156], [7.431, 8.528, 7.732], [2.456, 9.513, 10.002], [6.611, 9.36, 12.612], [8.758, 0.408, 12.292], [0.649, 3.451, 6.407], [0.347, 5.81, 5.696], [7.17, 9.984, 10.192], [4.195, 2.248, 6.596], [9.213, 5.822, 6.011], [9.158, 5.789, 7.638], [6.946, 2.783, 11.029], [9.852, 1.128, 6.163], [4.146, 8.927, 12.006], [1.221, 1.59, 12.254], [8.248, 0.815, 6.336], [3.086, 7.684, 8.351], [8.273, 8.459, 6.316], [10.147, 2.132, 8.439], [1.71, 6.379, 12.042], [4.468, 3.284, 9.56], [3.798, 1.894, 9.156], [9.155, 1.645, 13.344], [1.749, 8.02, 12.196], [5.849, 6.912, 11.603], [9.307, 1.056, 22.249], [5.384, 9.892, 22.95], [5.228, 4.359, 18.381], [4.11, 2.75, 24.148], [5.583, 6.213, 22.637], [6.552, 0.784, 18.705], [9.735, 7.936, 21.868], [7.643, 0.912, 20.376], [8.485, 4.936, 14.909], [5.78, 9.631, 20.81], [1.192, 6.965, 16.371], [3.003, 7.775, 23.894], [4.686, 2.075, 16.888], [1.215, 4.426, 22.454], [5.477, 2.679, 22.607], [7.937, 1.013, 23.785], [0.546, 6.422, 22.437], [8.838, 2.22, 19.349], [1.825, 7.74, 18.748], [5.188, 2.46, 18.853], [2.763, 4.428, 23.757], [3.564, 9.73, 24.342], [9.113, 3.789, 21.868], [7.436, 7.055, 21.555], [0.145, 2.624, 22.714], [5.858, 6.14, 18.872], [6.182, 8.161, 23.439], [7.032, 6.0, 24.135], [3.969, 4.333, 22.112], [6.498, 4.398, 22.23], [7.796, 5.596, 19.309], [8.897, 9.534, 23.748], [1.309, 8.37, 22.984], [9.162, 4.296, 19.816], [10.376, 4.267, 18.161], [0.99, 0.774, 16.508], [8.726, 7.555, 20.027], [8.158, 7.634, 23.309], [2.337, 4.169, 16.04], [9.306, 2.682, 24.267], [2.575, 1.38, 15.438], [1.632, 2.758, 24.319], [1.734, 6.184, 24.198], [1.287, 0.767, 22.779], [4.453, 7.772, 18.74], [4.11, 0.111, 16.345], [5.494, 9.207, 16.657], [2.178, 6.235, 21.08], [10.394, 9.863, 22.186], [4.037, 7.803, 22.236], [6.295, 2.554, 20.526], [2.483, 4.145, 20.645], [6.321, 0.07, 24.525], [3.163, 7.785, 20.313], [3.933, 0.247, 18.537], [1.151, 2.546, 20.737], [0.897, 0.155, 18.409], [2.243, 0.845, 19.673], [3.796, 2.962, 15.321], [4.981, 6.2, 20.608], [8.069, 4.326, 23.633], [2.208, 9.615, 20.666], [6.6, 0.951, 22.221], [4.94, 0.944, 14.647], [7.67, 3.493, 17.18], [6.831, 2.765, 24.115], [9.462, 6.059, 23.645], [3.987, 0.953, 22.272], [4.188, 6.041, 24.156], [5.662, 9.412, 18.864], [2.862, 1.149, 23.918], [2.398, 4.806, 18.741], [4.315, 3.421, 13.453], [1.502, 3.959, 17.579], [2.913, 5.517, 12.766], [8.9, 9.734, 20.489], [2.432, 9.466, 16.528], [6.365, 1.859, 14.108], [10.457, 9.522, 15.973], [7.115, 8.016, 18.786], [10.082, 5.948, 20.497], [9.005, 9.122, 16.8], [9.311, 4.977, 13.101], [5.339, 7.67, 14.117], [1.896, 2.345, 17.908], [1.193, 8.251, 17.285], [9.763, 8.143, 18.074], [8.759, 2.003, 17.475], [7.202, 4.569, 15.914], [3.567, 2.539, 19.989], [8.436, 0.126, 17.288], [9.048, 3.171, 12.774], [6.107, 3.555, 15.038], [6.384, 6.087, 16.51], [6.232, 7.802, 15.665], [10.141, 2.14, 16.352]]}, "structure_after_r2SCAN": {"cell_angstrom": [10.5, 10.5, 30.0], "elements": "O O O Si O O O Si Si Si O O O O Si O O O O O O O O O O Si Si O O O Si Si O Si O O Si O O O Si Si Si O Si O O Si O O O O O O O O Si O Si O O Si Si O Si O Si Si O Si O O O Hf O O Hf O O Hf O O O Hf O O Hf Hf Hf O O Hf Hf O O O Hf Hf O O O O O O O Hf O Hf Hf Hf O O O O O O O Hf O O Hf O O Hf O Hf O O O Hf Hf O Hf O O O O O O O O Hf Hf O O V O O O Ga O O O V Ga O O V O Ga V O O O O O Ga O", "tags": "100111011010110110000010100110101110001000001010011100100010110000110111221221111112122221112211212222122111121212221111221121111111212112222121111111111111111111111111", "positions_angstrom": [[8.528, 8.187, 15.556], [8.244, 7.063, 5.475], [1.873, 1.411, 7.294], [3.423, 4.047, 12.36], [0.506, 5.771, 12.62], [2.195, 6.16, 10.469], [1.326, 9.439, 7.563], [7.12, 5.811, 11.356], [9.832, 2.67, 9.91], [7.905, 9.722, 8.77], [8.305, 1.489, 14.553], [9.821, 8.393, 6.753], [8.322, 6.16, 12.334], [2.195, 2.993, 12.529], [4.308, 3.884, 6.683], [2.285, 0.298, 12.13], [5.999, 2.743, 9.77], [9.495, 9.501, 9.1], [7.973, 9.884, 5.56], [5.726, 4.216, 5.96], [7.394, 2.097, 5.827], [3.8, 10.243, 7.788], [0.417, 1.367, 13.507], [7.485, 3.846, 7.877], [7.417, 5.818, 9.735], [7.238, 3.66, 6.264], [0.405, 1.994, 7.043], [0.49, 2.054, 10.879], [6.816, 4.206, 11.686], [1.698, 5.361, 8.03], [5.61, 8.193, 12.591], [2.68, 9.256, 8.411], [3.929, 3.986, 10.835], [2.749, 9.318, 11.608], [8.363, 2.156, 10.368], [7.784, 0.582, 7.89], [1.443, 4.853, 6.5], [3.001, 4.612, 5.989], [6.624, 1.523, 12.069], [8.394, 4.509, 5.485], [8.338, 4.94, 8.734], [3.43, 1.327, 7.684], [1.965, 6.646, 8.969], [0.536, 7.417, 9.026], [7.437, 10.509, 11.731], [4.382, 4.26, 8.287], [9.505, 4.265, 9.713], [0.031, 8.687, 8.156], [7.431, 8.528, 7.732], [2.523, 9.511, 10.008], [6.777, 9.356, 12.615], [8.898, 0.418, 12.268], [0.649, 3.451, 6.407], [0.347, 5.81, 5.696], [7.205, 10.007, 10.201], [4.195, 2.248, 6.596], [9.213, 5.822, 6.011], [9.158, 5.789, 7.638], [7.009, 2.766, 10.987], [9.852, 1.128, 6.163], [4.287, 8.965, 12.022], [1.381, 1.645, 12.207], [8.248, 0.815, 6.336], [3.086, 7.684, 8.351], [8.273, 8.459, 6.316], [10.147, 2.132, 8.439], [1.835, 6.426, 12.046], [4.508, 3.27, 9.545], [3.798, 1.894, 9.156], [9.336, 1.652, 13.312], [1.893, 8.062, 12.213], [5.949, 6.921, 11.608], [10.1, 1.179, 22.117], [6.177, 10.015, 22.818], [5.784, 4.614, 18.257], [4.903, 2.873, 24.015], [6.376, 6.336, 22.505], [7.338, 1.043, 18.4], [10.529, 8.053, 21.724], [8.334, 0.956, 20.273], [8.837, 4.897, 14.924], [6.71, 9.906, 20.533], [1.938, 6.912, 16.285], [3.796, 7.898, 23.762], [5.082, 2.191, 16.826], [2.008, 4.549, 22.322], [6.27, 2.802, 22.475], [8.73, 1.136, 23.653], [1.339, 6.545, 22.305], [9.485, 2.317, 19.247], [2.541, 7.804, 18.657], [5.946, 2.727, 18.625], [3.556, 4.552, 23.625], [4.357, 9.853, 24.21], [9.885, 3.888, 21.754], [8.2, 7.186, 21.426], [0.938, 2.747, 22.582], [6.572, 6.332, 18.771], [6.976, 8.284, 23.307], [7.825, 6.123, 24.002], [4.762, 4.456, 21.98], [7.291, 4.521, 22.098], [8.476, 5.694, 19.194], [9.69, 9.657, 23.616], [2.102, 8.493, 22.852], [9.82, 4.38, 19.7], [10.883, 4.427, 17.963], [1.352, 0.779, 16.502], [9.497, 7.642, 19.903], [8.951, 7.757, 23.177], [2.689, 4.235, 15.889], [10.099, 2.806, 24.135], [2.92, 1.394, 15.431], [2.425, 2.882, 24.187], [2.527, 6.307, 24.066], [2.08, 0.89, 22.647], [5.218, 7.988, 18.695], [4.555, 0.175, 16.282], [6.094, 9.367, 16.46], [2.952, 6.375, 20.956], [11.188, 9.986, 22.054], [4.83, 7.926, 22.104], [6.94, 2.632, 20.382], [3.259, 4.27, 20.498], [7.114, 0.193, 24.393], [3.849, 7.98, 20.19], [4.605, 0.252, 18.42], [1.923, 2.668, 20.627], [1.553, 0.177, 18.366], [2.938, 0.99, 19.517], [4.113, 2.984, 15.244], [5.751, 6.301, 20.5], [8.862, 4.449, 23.5], [2.874, 9.772, 20.575], [7.393, 1.074, 22.088], [5.235, 1.057, 14.564], [7.918, 3.438, 17.15], [7.624, 2.888, 23.983], [10.255, 6.182, 23.513], [4.78, 1.076, 22.139], [4.981, 6.164, 24.024], [6.451, 9.586, 18.586], [3.656, 1.272, 23.786], [2.963, 4.904, 18.613], [4.528, 3.49, 13.371], [2.006, 4.084, 17.485], [3.053, 5.574, 12.748], [9.661, 9.837, 20.358], [2.981, 9.446, 16.427], [6.648, 1.985, 14.047], [11.02, 9.414, 15.899], [7.876, 8.135, 18.577], [10.796, 6.02, 20.381], [9.574, 8.905, 16.696], [9.469, 4.973, 13.068], [5.567, 7.695, 14.123], [2.314, 2.448, 17.819], [1.84, 8.212, 17.172], [10.47, 7.985, 17.952], [8.984, 1.871, 17.446], [7.529, 4.598, 15.896], [4.276, 2.682, 19.726], [9.042, -0.135, 17.25], [9.178, 3.174, 12.746], [6.404, 3.689, 14.94], [6.853, 6.185, 16.403], [6.711, 7.883, 15.494], [10.394, 2.007, 16.351]]}, "run_times": ["melt and quench of 2 cells with the learned potential PET-MAD, 64 runs (168 atoms): 2,579 to 6,578 s each on 4 vCPUs (AMD EPYC, Intel Xeon).", "r²SCAN relaxation, 128 runs (168 atoms): 126 to 1,663 s each on 16 vCPUs (AMD EPYC, Intel Xeon).", "HSE06 single point, 4 runs (168 atoms): 616 to 1,709 s each on 16 vCPUs (AMD EPYC, Intel Xeon)."]}